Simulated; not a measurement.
{"formula": "La2FePdSi4", "space_group": "Amm2", "property": "plasma frequency and Fermi velocity", "method": {"name": "r²SCAN", "program": "The DFT code and BoltzTraP2 26.3.1", "known_error": "In our tests on 28 metals, its plasma frequencies missed the measured ones by 13% in the median and were mostly too high, most of all in the magnets Fe and FeSn, at 1.7 and 2.6 times the measured."}, "notes": ["BoltzTraP2 interpolated the bands from 1514 irreducible k-points. The sums over the Fermi surface are at 300 K, without spin–orbit coupling, averaged over magnetic domains. The plasma frequency is Drude's, unscreened. All electrons are taken to have one mean free path λ, which isn't calculated. Correlations that make electrons heavier are left out.", "These are the figures of the magnetic order that is given, and can change much with that order.", "The remaining notes are on the crystal's structure and ground state.", "r²SCAN puts the magnetic metals Cr, Fe and Co too low in energy beside many of their compounds, so one that has been made can seem unstable, most of all where that element is among its competing phases.", "r²SCAN can give a metal moments that are too large, or that the real one lacks, and can choose the wrong order."], "values": {"plasma_frequency_eV": 2.16, "rms_fermi_velocity_1e5_m_per_s": 2.38, "resistivity_times_mean_free_path_1e-16_ohm_m2": 27.6, "lowest_plasma_frequency_eV": 1.91, "highest_plasma_frequency_eV": 2.43, "resistivity_times_mean_free_path_along_best_axis_1e-16_ohm_m2": 24.0, "resistivity_times_mean_free_path_along_worst_axis_1e-16_ohm_m2": 32.8}, "structure": {"cell": {"a": 4.173, "b": 4.305, "c": 17.028}, "sites": [["La", "2a", 0, 0, 0], ["La", "2b", 0.5, 0, 0.2064], ["Fe", "2a", 0, 0, 0.3519], ["Pd", "2b", 0.5, 0, 0.8536], ["Si", "2a", 0, 0, 0.6382], ["Si", "2a", 0, 0, 0.7828], ["Si", "2b", 0.5, 0, 0.4216], ["Si", "2b", 0.5, 0, 0.5658]], "relaxed_in": "r²SCAN", "starting_structure": "a calculated one from the Open Quantum Materials Database"}, "ground_state": {"method": "r²SCAN", "program": "dft", "energy_above_hull_meV_per_atom": 70, "magnetic_order": "antiferromagnetic"}, "notes_on_the_results": {"notes": ["The plasma frequency is 2.43 eV along a, 2.10 along c and 1.91 along b, with a root mean square of 2.16. On their own k-mesh, these sums have 0.60 states per eV and atom at the Fermi level.", "The resistivity times λ is 24.0 × 10⁻¹⁶ Ω m² along a, 27.4 along c and 32.8 along b, with a harmonic mean of 27.6."]}, "run_times": {"this_property": ["r²SCAN single point with band energies, 9 runs (16 atoms, 288 k-points, spin-polarised): from 1.7 min (bands at 320 k-points) to 5.0 min (bands at 505 k-points) on 16 vCPUs, summing to 27 min.", "BoltzTraP2, band interpolation and Boltzmann transport, 4 runs (16 atoms, 14 bands): from 6 s (77 irreducible k-points) to 17 s (1,514 irreducible k-points) on 4 vCPUs (AMD EPYC), summing to 35 s.", "Together these used 7.3 vCPU-hours."]}}